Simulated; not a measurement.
{"step": "Si–N + H₂ → Si–H + H–N", "site": "one of the stack's own Si–N bonds", "place": "2.2 Å into the amorphous Si₂N₂O from interface 1, Si(001) under Si₂N₂O", "stack": "Si₂N₂O on Si(001)", "series": ["the reactions of one bond (at Si185–N166, one of the stack's own Si–N bonds) in a stack of Si₂N₂O on Si(001), by the reagent"], "model": "The clean cell has 244 atoms and is 11.5 × 11.5 Å in the plane. It repeats 18 Å of Si and 10 Å of amorphous Si₂N₂O, with no vacuum. In the plane the Si has r²SCAN's lattice constant (a = 5.444 Å). The film is one small, fully bonded network of about 2.9 g/cm³, which stands in for the glass. The channel's atoms with one, two and three bonds to O or N number 2, 6 and 1 at interface 1, and 2, 6 and 1 at interface 2. The cell is one of 48 networks that were annealed by switching bonds under a model of springs, with eight H atoms on chosen sorts of site. The learned potential PET-MAD relaxed the lowest, and r²SCAN chose among eight for a low energy, a clean gap, a small field in the channel and a usual density. The first choice broke bonds as it aged, and this is a later one. The cell was aged until 47 anneals and pushes with PET-MAD proposed nothing that r²SCAN put 0.01 eV lower. r²SCAN then relaxed its atoms and its period. A real interface has many local structures, and this is only one.", "method": "Plane-wave PAW DFT in our DFT code, with waves that fade out about a cutoff of 510 eV and end at 561, the one k-point (¼, ¼, ¼) and 0.01 eV of Gaussian smearing. A model of springs sketched routes for this step, with its possible partners and the sides from which they meet. PET-MAD and another learned potential followed those, and proposed 2 routes. The meta-GGA r²SCAN took a single point at each one's top, and relaxed the ends of each, with all atoms free in a fixed lattice. It ran a climbing-image nudged elastic band of five inner images on 1 of them. The screened hybrid HSE06 then relaxed that route's ends and band again. The values in the double range-separated hybrid HISS are single points on HSE06's structures. The values in r²SCAN+rVV10 and the GGA RPBE are single points on r²SCAN's structures. The periodic images of each stage's fitted dipole are removed by this study's own model of layered dielectrics. Every functional's start, top and end were solved with a search for lower electronic states. This is one step at one site of one model, and another mechanism can be lower. The energies have no vibrations, tunnelling or temperature.", "known_errors": "Against 10 measured activation energies of H₂'s reaction with dangling bonds and of the H's loss, with zero-point terms, HSE06 was 0.35 eV off on average (16% of their size). That missed our marks, but beat predicting no change between like cases. The others' mean misses were: HISS 0.36 eV (17%), r²SCAN 0.39 eV (18%). At the Si and Ge of a channel, its barriers counted from H₂ in the gas were on average 0.33 eV too low (21%), and its energies to free an H atom 0.48 eV too high (18%). Some of the measured barriers count from H₂ dissolved in the oxide, which could move that first error by 0.1 eV (6%) either way. Those are all in Si, SiGe, SiC or SiO₂, and no other material's, passivant's or step's energy was checked. In 162 cases drawn at random, a wider search from another seed found a top over 0.1 eV lower in r²SCAN for 11, by up to 1.05 eV (65% of its barrier). In 124 cases, VASP's r²SCAN barrier on the same structures differed by 0.01 eV on average (0.9%).", "notes": ["In HSE06 and r²SCAN the top is that of the reactants' approach, and H245–H246 breaks between later images, so no rates are given."], "conventions": "The reaction energy is the end's less the start's. Each is this route's own local minimum, with the reactants or the products side by side, and their lowest form can lie well under it. Atoms keep their numbers in the clean stack, but for added ones and the site's own H, which follow those, and z runs across the layers. Each near atom is given in one periodic image, so a bond may cross the cell's edge. An IAO charge is an atom's charge in our DFT code's intrinsic atomic orbitals.", "bonds_in_HSE06": {"broken": ["N166–Si185", "H245–H246"], "formed": ["N166–H246", "Si185–H245"]}, "barrier_eV": {"HSE06": 0.89, "HISS": 0.9, "r²SCAN": 0.85, "r²SCAN+rVV10": 0.84, "RPBE": 0.9}, "reverse_barrier_eV": {"HSE06": 1.77, "HISS": 1.93, "r²SCAN": 1.68, "r²SCAN+rVV10": 1.67, "RPBE": 1.49}, "reaction_energy_eV": {"HSE06": -0.88, "HISS": -1.03, "r²SCAN": -0.83, "r²SCAN+rVV10": -0.82, "RPBE": -0.59}, "eV over the neutral site alone and H₂ in the gas": {"start": {"HSE06": 0.77, "HISS": 0.74, "r²SCAN": 0.75, "r²SCAN+rVV10": 0.65, "RPBE": 1.05}, "top": {"HSE06": 1.66, "HISS": 1.64, "r²SCAN": 1.6, "r²SCAN+rVV10": 1.49, "RPBE": 1.95}, "end": {"HSE06": -0.12, "HISS": -0.29, "r²SCAN": -0.08, "r²SCAN+rVV10": -0.17, "RPBE": 0.46}}, "agreement_of_the_functionals": {"spread_of_the_barrier": "0.06 eV, or 7% of HSE06's barrier", "all_give_the_reaction_energy_one_sign": true}, "paths": {"HSE06": {"distance_along_it_angstrom": [0.0, 0.21, 1.5, 3.19, 4.88, 6.43, 8.63], "uncorrected_energy_eV": [0.0, 0.01, 0.34, 0.9, -0.26, -0.31, -0.88], "lengths_angstrom": {"N166–Si185": [1.85, 1.85, 1.85, 2.41, 3.52, 3.02, 3.02], "N166–H246": [3.7, 3.69, 3.12, 2.0, 1.99, 1.02, 1.02], "Si185–H245": [3.8, 3.76, 2.9, 2.59, 2.79, 1.49, 1.47], "H245–H246": [0.75, 0.74, 0.74, 0.75, 0.75, 1.52, 2.44]}}, "r²SCAN": {"distance_along_it_angstrom": [0.0, 1.05, 2.58, 4.01, 5.73, 7.21, 9.36], "uncorrected_energy_eV": [0.0, 0.0, 0.42, 0.85, -0.32, -0.25, -0.83], "lengths_angstrom": {"N166–Si185": [1.86, 1.85, 1.87, 2.41, 3.53, 3.01, 3.02], "N166–H246": [3.7, 4.31, 2.93, 2.02, 1.98, 1.03, 1.02], "Si185–H245": [3.79, 3.12, 2.72, 2.57, 2.76, 1.49, 1.47], "H245–H246": [0.74, 0.75, 0.74, 0.75, 0.75, 1.46, 2.43]}}}, "hydrogen's_vibrations_in_r²SCAN": {"moving_atoms_with_all_others_held": ["H245", "H246"], "harmonic_modes_per_cm": {"start": [311, 377, 407, 588, 755, 4305], "top": [409, 614, 768, 786, 858, 4221], "end": [534, 973, 1081, 1248, 2238, 3242], "H₂ in the gas": [4437]}, "note": "The top's unstable mode needs atoms that are held here, so it isn't among these, and the top's zero-point term keeps a mode too many.", "zero_point_energy_to_add_eV": {"barrier": {"H": 0.057, "D": 0.04}, "top_over_H₂_in_the_gas": {"H": 0.2, "D": 0.14}, "reverse_barrier": {"H": -0.103, "D": -0.073}, "reaction_energy": {"H": 0.16, "D": 0.113}}}, "electrons_in_HSE06": {"gap of Si, eV": 1.13, "start": {"iao_charges": {"H245": -0.02, "H246": 0.02, "N166": -1.12, "Si185": 1.57}}, "top": {"iao_charges": {"H245": -0.02, "H246": 0.02, "N166": -1.16, "Si185": 1.61}}, "end": {"iao_charges": {"H245": -0.22, "H246": 0.3, "N166": -1.05, "Si185": 1.38}}}, "ends_in_HSE06": {"start": [{"atom": "H245", "bonds_angstrom": {"H246": 0.746}}, {"atom": "H246", "bonds_angstrom": {"H245": 0.746}}, {"atom": "N166", "bonds_angstrom": {"Si191": 1.702, "Si210": 1.728, "Si185": 1.847}, "bond_angles_degrees": [85.7, 125.4, 131.8]}, {"atom": "Si185", "bonds_angstrom": {"O220": 1.627, "N140": 1.677, "N146": 1.705, "N166": 1.847}, "bond_angles_degrees": [89.9, 101.9, 103.1, 109.2, 126.7, 127.4]}], "end": [{"atom": "H245", "bonds_angstrom": {"Si185": 1.47}}, {"atom": "H246", "bonds_angstrom": {"N166": 1.019}}, {"atom": "N166", "bonds_angstrom": {"H246": 1.019, "Si191": 1.686, "Si210": 1.698}, "bond_angles_degrees": [108.7, 108.9, 141.7]}, {"atom": "Si185", "bonds_angstrom": {"H245": 1.47, "O220": 1.635, "N146": 1.658, "N140": 1.678}, "bond_angles_degrees": [100.6, 102.2, 104.7, 111.5, 113.3, 123.7]}]}, "near_atoms_in_HSE06_angstrom": {"start": {"H246": [-0.08, -1.67, -0.88], "H245": [-0.51, -1.92, -1.43], "N166": [0.15, 1.31, 1.31], "O237": [-2.43, -0.33, -0.2], "Si185": [0.16, -0.41, 1.99], "Si114": [1.97, -0.13, -1.47], "N137": [2.35, 0.88, -0.06], "N146": [-0.6, -1.79, 1.33], "Si109": [-2.14, 0.82, -1.36], "Si105": [-0.13, 0.21, -2.64], "N123": [2.16, -1.61, -0.43], "Si210": [1.54, 2.16, 0.73], "Si184": [2.69, -0.55, 0.82], "Si189": [-2.24, -1.62, 0.76], "O220": [1.75, -0.7, 2.15], "Si191": [-0.96, 1.66, 2.55], "N140": [-0.9, 0.07, 3.2], "N157": [-2.27, 2.49, -0.66], "N155": [-2.62, 1.49, 2.1], "N128": [-2.06, -3.19, -0.02], "Si199": [-0.65, -3.49, 1.06], "O227": [1.36, 3.44, -0.27], "Si216": [-2.84, 2.74, 1.0], "O231": [2.3, 2.66, 2.14], "Si97": [-0.15, -1.82, -4.02], "N158": [-1.85, 4.08, 1.66], "Si104": [-0.17, -3.92, -2.79], "N153": [-0.89, 2.77, 3.82], "Si112": [-2.14, -4.26, -1.4]}, "top, those over 0.1 Å from the start": {"H246": [0.0, 0.0, 0.0], "H245": [0.05, -0.7, -0.27], "N166": [0.17, 1.49, 1.33], "Si185": [0.17, -0.7, 2.32], "N146": [-0.64, -1.94, 1.56], "N128": [-1.96, -3.16, -0.07], "O227": [1.45, 3.51, -0.27], "O231": [2.4, 2.69, 2.14]}, "end, those over 0.1 Å from the start": {"H246": [-0.52, 2.26, 0.36], "H245": [0.05, -0.1, 0.59], "N166": [0.07, 2.2, 1.19], "O237": [-2.35, -0.45, -0.17], "Si185": [0.12, -0.73, 1.92], "Si114": [1.88, -0.08, -1.39], "N137": [2.26, 0.95, 0.01], "N146": [-0.75, -2.12, 1.64], "N123": [2.07, -1.57, -0.37], "Si210": [1.69, 2.41, 0.74], "Si184": [2.61, -0.49, 0.88], "Si189": [-2.24, -1.74, 0.82], "Si191": [-0.89, 1.72, 2.49], "N140": [-0.79, 0.11, 3.05], "Si199": [-0.69, -3.67, 1.05], "O227": [1.63, 3.64, -0.33], "O231": [2.41, 2.71, 2.21], "N158": [-1.95, 4.08, 1.68]}}, "run_times": ["r²SCAN relaxation in our DFT code (244 atoms): 43 s on 16 vCPUs (AMD EPYC).", "r²SCAN single point with a search for lower states in our DFT code, 4 runs (244 to 246 atoms): 87 to 238 s each on 16 vCPUs (AMD EPYC, Intel Xeon).", "sketches of the reaction's routes from a model of springs: 4 s on 2 vCPUs (AMD EPYC).", "searches for saddles and their ends with a learned potential, and not DFT (246 atoms): 39 s on one shared H100.", "r²SCAN single point in our DFT code, 2 runs (246 atoms): 76 to 95 s each on 16 vCPUs (AMD EPYC 9755, Intel Xeon).", "r²SCAN relaxation of a reaction's end in our DFT code, 4 runs (246 atoms): 72 to 172 s each on 16 vCPUs (AMD EPYC, Intel Xeon).", "search of the reaction's routes with the learned potential PET-MAD (246 atoms): 863 s on 16 vCPUs (AMD EPYC).", "r²SCAN elastic band in our DFT code (246 atoms): 2,704 s on 16 vCPUs (Intel Xeon).", "r²SCAN relaxation of a reaction's end in our DFT code, 2 runs (246 atoms): 14 to 15 s each on one H100.", "r²SCAN elastic band in our DFT code (246 atoms): 52 s on one H100.", "HSE06 relaxation in our DFT code (244 atoms): 251 s on 16 vCPUs (AMD EPYC).", "HSE06 single point with a search for lower states in our DFT code (244 atoms): 364 s on 32 vCPUs (AMD EPYC).", "HSE06 relaxation of a reaction's end in our DFT code, 2 runs (246 atoms): 196 to 395 s each on 16 vCPUs (AMD EPYC, Intel Xeon).", "HSE06 elastic band in our DFT code (246 atoms): 4,157 s on 32 vCPUs (Intel Xeon).", "HSE06 single point with a search for lower states in our DFT code, 3 runs (246 atoms): 29 to 42 s each on one H100.", "HISS single point with a search for lower states in our DFT code, 3 runs (246 atoms): 55 to 66 s each on one H100.", "HISS single point with a search for lower states in our DFT code (244 atoms): 365 s on 32 vCPUs (AMD EPYC).", "RPBE single point with a search for lower states in our DFT code, 4 runs (244 to 246 atoms): 56 to 204 s each on 16 vCPUs (AMD EPYC, Intel Xeon).", "r²SCAN+rVV10 single point with a search for lower states in our DFT code, 4 runs (244 to 246 atoms): 101 to 312 s each on 16 vCPUs (AMD EPYC, Intel Xeon).", "r²SCAN displacements of hydrogen in our DFT code, 3 runs (246 atoms): 230 to 497 s each on 16 vCPUs (AMD EPYC, Intel Xeon)."]}